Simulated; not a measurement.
{"formula": "SrSe", "space_group": "Fm-3m", "property": "point defect", "of": {"defect": "Y on Sr's site"}, "method": {"name": "HSE06 supercell at one k-point, with the atoms held where r²SCAN+rVV10 left them after a search in PBEsol, and corrected for its size", "program": "VASP 6.6.1, with our DFT code for the band gap and the permittivities, and pydefect 0.10.1 for the correction"}, "notes": ["Charges from +1 to −3 were calculated, in a supercell of 54 atoms whose images lie 13.2 Å apart. There, at one mean-value k-point, away from Γ, VASP relaxed 18 defect structures with PBEsol, and then, with r²SCAN+rVV10, the best at each charge that the defect held. A relaxation stops, often at its first step in the second functional, once it is predicted to gain under 4 meV more in the first or 8 meV in the second, and that gain is counted. One that runs out of steps may have up to 50 meV left. The size correction (after Kumagai and Oba) uses a static permittivity of 10.2.", "Only the nearest neighbours are listed, so longer bonds may be left out.", "The remaining notes are on the crystal's structure and ground state.", "The gap in r²SCAN+rVV10 is typically 20 to 30% too narrow, by our tests."], "caution": "Some of these results are doubtful; see the notes after them.", "structure": {"cell": {"a": 6.243}, "sites": [["Sr", "4a", 0, 0, 0], ["Se", "4b", 0.5, 0.5, 0.5]], "relaxed_in": "r²SCAN+rVV10", "starting_structure": "a measured one from the Crystallography Open Database"}, "values": {"host_band_gap_eV": 3.06, "stable_charges": [1, 0], "further_charges_may_be_stable": true, "transition_levels": [{"charges": "+1/0", "above_valence_band_eV": 3.02, "below_conduction_band_eV": 0.05, "kind": "shallow donor"}]}, "ground_state": {"method": "r²SCAN+rVV10", "program": "our DFT code", "energy_above_hull_meV_per_atom": 0, "magnetic_order": "none"}, "notes_on_the_results": {"notes": ["VASP then ran HSE06 on three of the defect's structures and on the perfect cell, with the atoms held. Those are the states that were stable in r²SCAN or might become so, and the hybrid hasn't tested any other charge. The valence-band top is the perfect cell's highest level, moved by r²SCAN's step from its k-point to the true top, and the gap of 3.1 eV is HSE06's by our DFT code.", "As the Fermi level rises through the gap, the defect's charge goes from +1 to 0. (+1/0) is shallow: no deeper state of its electron was found, and a hydrogen-like model with a calculated band mass of 0.39 free-electron masses binds it by roughly 0.05 eV. No negative state was found to be stable in the gap (but no starting structure put a second electron into the first one's distortion).", "Counting from the valence-band top, the study from r²SCAN+rVV10's energies, in the same gap, has (+1/0) at 3.00 eV. That study's energy at a charge of 0 isn't plain r²SCAN's, whose self-interaction tends to spread a carrier. The trapped electron's energy is taken from its orbital, as calculated in the same structure without that carrier.", "At a charge of +1, it has 6 Se at 2.93 Å, where Sr had 6 Se at 3.12 Å.", "At a charge of −1 the extra electrons spread widely from each of the search's usual starting structures that settled in PBEsol, whose conduction band lies too low. So three distorted starting structures were relaxed again at a k-point where that band lies 0.27 eV higher. None gave a settled structure with those electrons localised in the gap. A DX centre isn't ruled out.", "A shallow level's depth isn't the hybrid's own, since the model takes its mass and permittivity from the study in r²SCAN. HSE06 often makes so wide a gap too narrow, by a few tenths of an eV or, in the widest, by over 2 eV, so levels may lie further from one edge or both than is given, and one just inside the true gap may be missed."], "on_the_method": {"known_error": "Twenty donors' levels were 0.13 eV from measured ones on average, but the eight deeper than 0.1 eV were 0.3 off and the worst 1.2."}}, "run_times": {"this_property": ["Our DFT code, r²SCAN single point, 2 runs (2 atoms): 4 s (5×5×5 k-mesh) and 5 s (9×9×9 k-mesh) on 4 vCPUs (AMD EPYC).", "Our DFT code, r²SCAN single point with band energies, 2 runs (2 atoms, 5×5×5 k-mesh): 3 s (bands at 6 k-points) and 5 s (bands at 46 k-points) on 4 vCPUs (AMD EPYC).", "Our DFT code, HSE06 single point with band energies (2 atoms, 5×5×5 k-mesh, bands at 1 k-point): 9 s on 16 vCPUs (Intel Xeon).", "Our DFT code, r²SCAN single point with band energies (2 atoms, 7×7×7 k-mesh, bands at 4 k-points): 6 s on 4 vCPUs (Intel Xeon).", "Our DFT code, r²SCAN DFPT Γ-point phonons, permittivity and Born charges with their ground state (2 atoms, 5×5×5 k-mesh, further k-points of its own for the field's response): 25 s on 4 vCPUs (Intel Xeon).", "pydefect, finite-size charge corrections, 25 runs: 2 to 3 s each on 4 vCPUs, summing to 58 s.", "Its runs, timed or not, include those on the perfect crystal, and the semilocal search for the defect's structures."]}}